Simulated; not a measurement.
{"formula": "C27H20Br2O3", "space_group": "P1", "property": "refractive index and optical absorption", "method": {"name": "r²SCAN+rVV10 by independent particles, moved to HSE06's gap, without excitons, local fields, phonons or spin–orbit coupling", "program": "dft", "known_error": "In our tests on three crystals of molecules or rare-gas atoms the refractive index was 6 to 9% too high, partly because their relaxed cells are denser than the measured ones."}, "notes": ["Local fields, which are strong in a molecule or a molecular ion, would lower the index most along its bonds, and can halve the birefringence, though they hardly changed a carbonate's.", "The onsets rest on HSE06's gap, which is too narrow in such crystals, and leave out excitons, which lower a real edge and so take back much of that error, or reverse it. In our two tests, that gap lay 0.3 and 0.4 eV above the measured edge of absorption.", "Coordinates of k are in the reciprocal axes of the conventional cell.", "The remaining notes are on the crystal's structure and ground state.", "In a crystal of molecules, the gap in r²SCAN+rVV10 was typically 35 to 45% narrower than by G₀W₀ in our tests."], "structure": {"cell": {"a": 8.077, "b": 8.312, "c": 8.962, "alpha": 95.34, "beta": 104.42, "gamma": 108.07}, "sites": [["C", "1a", 0, 0, 0], ["C", "1a", -0.0031, 0.6176, 0.8318], ["C", "1a", 0.0565, 0.5762, 0.1155], ["C", "1a", 0.0794, 0.6964, 0.7049], ["C", "1a", 0.1121, 0.9496, 0.2584], ["C", "1a", 0.1158, 0.9383, 0.1029], ["C", "1a", 0.1411, 0.6542, 0.9912], ["C", "1a", 0.1858, 0.8859, 0.7629], ["C", "1a", 0.1859, 0.4592, 0.3584], ["C", "1a", 0.1891, 0.5154, 0.2177], ["C", "1a", 0.239, 0.8553, 0.0511], ["C", "1a", 0.2968, 0.5814, 1.0018], ["C", "1a", 0.3178, 0.9363, 0.925], ["C", "1a", 0.3287, 0.408, 0.4327], ["C", "1a", 0.3301, 0.5196, 0.1523], ["C", "1a", 0.4702, 0.413, 0.3674], ["C", "1a", 0.4735, 0.4687, 0.2262], ["C", "1a", 0.5871, 0.2024, 0.7082], ["C", "1a", 0.6633, 0.0868, 0.6589], ["C", "1a", 0.6989, 0.3734, 0.7667], ["C", "1a", 0.8461, 0.1376, 0.667], ["C", "1a", 0.8747, 0.068, 0.2016], ["C", "1a", 0.8792, 0.0655, 0.0481], ["C", "1a", 0.8833, 0.4291, 0.775], ["C", "1a", 0.9367, 0.6633, 0.548], ["C", "1a", 0.9555, 0.3087, 0.7252], ["C", "1a", 0.9914, 0.0129, 0.3087], ["H", "1a", -0.0086, 0.0194, 0.4297], ["H", "1a", 0.0027, 1.0002, 0.88], ["H", "1a", 0.0982, 0.3472, 0.7298], ["H", "1a", 0.0744, 0.4541, 0.4065], ["H", "1a", 0.1825, 0.6393, 0.6932], ["H", "1a", 0.2045, 0.9072, 0.3425], ["H", "1a", 0.3312, 0.3628, 0.5426], ["H", "1a", 0.3537, 0.8733, 0.1544], ["H", "1a", 0.3724, 0.0764, 0.9585], ["H", "1a", 0.4303, 0.8919, 0.9165], ["H", "1a", 0.444, 0.1608, 0.7017], ["H", "1a", 0.5792, 0.373, 0.4303], ["H", "1a", 0.5842, 0.4742, 0.1763], ["H", "1a", 0.641, 0.4648, 0.8071], ["H", "1a", 0.7913, 0.1144, 0.9672], ["H", "1a", 0.8303, 0.7148, 0.5593], ["H", "1a", 0.8719, 0.5256, 0.5018], ["H", "1a", 0.9028, 0.6825, 0.8518], ["H", "1a", 0.9035, 0.0457, 0.6285], ["H", "1a", 0.997, 0.7233, 0.4621], ["O", "1a", 0.1689, 0.993, 0.6814], ["O", "1a", 0.3799, 0.5786, 0.9064], ["O", "1a", 0.9069, 0.5664, 0.1254], ["Br", "1a", 0.5164, 0.8512, 0.5778], ["Br", "1a", 0.7075, 0.1555, 0.2666]], "relaxed_in": "r²SCAN+rVV10", "starting_structure": "a measured one from the Crystallography Open Database"}, "values": {"refractive_index_at_long_wavelengths": 1.78, "electronic_permittivity": 3.18, "refractive_index_at_589_nm": 1.83, "refractive_index_at_589_nm_by_polarisation": {"at 50° from b": 1.73, "at 24° from c": 1.83, "at 19° from a": 1.93}, "birefringence_at_long_wavelengths": 0.183, "birefringence_at_589_nm": 0.207, "abbe_number": 22, "onset_of_direct_absorption_at_1_per_μm_eV": 3.78, "onset_above_band_gap_eV": 0.12, "onset_of_direct_absorption_at_10_per_μm_eV": 4.29, "direct_absorption_at_589_nm_per_μm": 0, "efficiency_of_an_ideal_solar_cell_0.5_μm_thick_by_direct_absorption_percent": 0.3}, "ground_state": {"method": "r²SCAN+rVV10", "program": "dft", "energy_above_hull_meV_per_atom": 210, "magnetic_order": "none"}, "notes_on_the_results": {"notes": ["Every transition is moved up by 0.85 eV, which makes the least direct gap 3.65 eV, as in HSE06. That is also its band gap.", "The transition across r²SCAN+rVV10's least direct gap, at the zone-boundary point k = (0.5, 0, 0), is forbidden or nearly so: its Kane energy 2|p|²/m is under 0.01 eV. The first transition at that point whose mean Kane energy is 1 eV or more lies 1.33 eV higher.", "Some polarisation reaches 1 per μm at 3.75 eV, and at 4.18 eV all of them do, a spread of 0.43 eV. The first polarisation lies at 45° from c and the last at 61° from c, 56° apart. In between, the strongest absorption falls back to 0.03 per μm, at 3.93 eV.", "Up to 11 eV, the mean ε₂, smoothed by 0.1 eV, has 6 peaks, of which the lowest in energy and the most prominent are 0.56 at 4.3 eV, 3.4 at 5.0 eV, 5.0 at 5.5 eV and 3.4 at 6.2 eV.", "The remaining notes are on the crystal's structure and ground state.", "Its volume ends 6% smaller than in the measured structure from which it began. The calculation leaves out thermal and zero-point expansion."]}, "run_times": {"this_property": ["HSE06 single point with band energies (52 atoms, 18 k-points, bands at 7 k-points): 39 s on 32 vCPUs (Intel Xeon).", "r²SCAN+rVV10 single point with independent-particle optics (52 atoms, 36 k-points, 210 bands, k·p interpolation between the k-points): 34 s on 16 vCPUs (AMD EPYC).", "r²SCAN+rVV10 single point with independent-particle optics (52 atoms, 36 k-points, 1 k-point for the optics, 74 empty bands): 29 s on 16 vCPUs (AMD EPYC).", "Together these used 38 vCPU-minutes."]}}